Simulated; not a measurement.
{"formula": "Y2GaSi2", "space_group": "P4/mbm", "property": "orbital make-up of the electronic states", "method": {"name": "r²SCAN, with Löwdin's projections of the states", "program": "our DFT code", "known_error": "In our tests on 61 crystals, our DFT code and VASP agreed within 0.05 eV on a centre and 1 point on a share nine times in ten, but another choice of orbitals often changes a share by 10 to 60% of itself, and typically moves a centre by 0.1 eV, or by 0.3 for an early metal's d and 0.7 for a metal's p."}, "notes": ["Our DFT code projects the states on free atoms' orbitals, made orthogonal by Löwdin's method, and our own script averages over energy, so counts and shares are approximate.", "A shell's centre is the mean energy of the middle 80% of its filled states, over all its element's atoms, and its marks are the means around their 10% and 90% points. Its count includes its share of the bonds, so a formally empty shell has one too.", "Energies are from the Fermi level, and states are counted down to −17 eV. A shell may have gaps between its marks, so its centre is a mean and needn't be a level. Weight in a distant band can pull a mark far out, and the centre too.", "Densities of states are of both spins, and are converged to about 5%, except beside narrow peaks and in dips. Those at the Fermi level are averaged over about 0.1 eV, so beside a steep edge they take in its tail.", "The rest of the states lies in shells that aren't named, such as most elements' outer s, or in no orbital, as between the atoms. Most metals' empty p shells aren't projected on, so their neighbours' counts and shares take in part of that weight.", "The d shell of Y is wide enough to take in part of the neighbours' states, so its weight in the filled states and at the Fermi level can be too high."], "caution": "The crystal's structure or ground state is in some doubt; see the notes after the results.", "structure": {"cell": {"a": 6.971, "c": 4.229}, "sites": [["Y", "4g", 0.1801, 0.6801, 0], ["Ga", "2b", 0, 0, 0.5], ["Si", "4h", 0.3808, 0.8808, 0.5]], "relaxed_in": "r²SCAN", "starting_structure": "a calculated one from the Alexandria database"}, "values": {"filled_shells": {"Y 4d": {"electrons_per_atom": 2.2, "centre_eV": -2.65, "lower_mark_eV": -7.5, "upper_mark_eV": -0.5}, "Ga 4s": {"electrons_per_atom": 1.2, "centre_eV": -6.45, "lower_mark_eV": -9.3, "upper_mark_eV": -1.4}, "Ga 4p": {"electrons_per_atom": 2.1, "centre_eV": -3.31, "lower_mark_eV": -8.0, "upper_mark_eV": -1.2}, "Si 3p": {"electrons_per_atom": 2.9, "centre_eV": -3.24, "lower_mark_eV": -7.0, "upper_mark_eV": -1.3}}, "states_at_the_fermi_level_per_eV_per_atom": 0.34, "mean_states_per_eV_per_atom_in_ranges_from_the_fermi_level": {"−1.5 to 0 eV": 0.36, "−0.3 to 0 eV": 0.36, "0 to 0.3 eV": 0.36, "0 to 1.5 eV": 0.49}, "shares_at_the_fermi_level_percent": {"Y 4d": 46, "Si 3p": 21, "Ga 4s": 12, "Ga 4p": 9, "the rest": 11}, "states_at_the_fermi_level_per_eV_per_atom_of_its_element": {"Y 4d": 0.39, "Ga 4s": 0.21, "Ga 4p": 0.15, "Si 3p": 0.18}}, "ground_state": {"method": "r²SCAN", "program": "our DFT code", "energy_above_hull_meV_per_atom": 66, "magnetic_order": "none"}, "notes_on_the_results": {"notes": ["Within 1.5 eV of the Fermi level the density of states, per eV and atom and averaged over about 0.1 eV, is highest (0.80) at +1.45 eV. Within 1.5 eV of the Fermi level it is lowest (0.21) at −0.75 eV.", "The remaining notes are on the crystal's structure and ground state.", "Another structure of this formula, one built by analogy with a form of Y₂AlSi₂, in space group Immm, lies 16 meV per atom below the crystal."]}, "run_times": {"this_property": ["Our DFT code, r²SCAN single point with density of states (10 atoms, 225 k-points, 1,600-point k-mesh for the density of states): 16 s on 16 vCPUs (AMD EPYC)."]}}